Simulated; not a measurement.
{"material": "monolayer PdSe₂ on AuIn₂(111)", "family": "contacts to monolayer semiconductors", "design": {"channel": "PdSe2", "contact": "AuIn2", "face": null}, "system": "monolayer PdSe₂ on AuIn₂(111)", "channel": "PdSe₂", "contact": "AuIn₂", "contact_structure": "fluorite", "contact_face": "(111)", "method": "One unstrained sheet on a slab of the contact, relaxed in r²SCAN+rVV10 by our DFT code, with 0.1 eV of Gaussian smearing, from a structure that the learned potential PET-MAD had chosen and relaxed. The free sheet's HSE06 band edges, with spin–orbit shifts from r²SCAN in VASP, are placed by the electrostatic potential at the sheet's innermost atoms. The values are the cells' weighted mean.", "check_against_measurements": {"summary": "Against published spectra of 18 monolayers on clean conductors (such as those of Bruix et al.), hole barriers were 0.20 eV off (root mean square, and 0.64 at worst), and the change from one channel to another 0.13 eV off, while three monolayer transistors' electron barriers (Xing et al. and Liu et al.) were 0.16 to 0.63 eV under the calculated ones. The change from one contact to another is much less sure: in those spectra it was 0.23 eV off, no better than predicting no change (0.20), and in devices, mostly of thicker flakes that were calculated as one sheet, it was 0.34 eV off against 0.42, a gain that rests on one laboratory's series, with only 5 of 14 large calculated changes measured at half their size or more. One more measured contact gave no result, as its relaxation didn't settle. A later comparison, with one spectrum each of MoSSe, WSSe, PtTe₂, phosphorene, arsenene and PbI₂ (such as that of Sakano et al.), was worse: their hole barriers were 0.38 eV off (0.73 for phosphorene), and a change of channel 0.41 eV, against 0.73 for predicting none. Beyond those, only the dichalcogenides of Mo and W, PtSe₂, InSe and GaSe were compared. The other properties, the metallic compounds and most of the other contacts weren't.", "properties": {"electron barrier": {"bar": "missed, with an error of 0.23 eV in a change of contact in spectra, against 0.20 for predicting no change, though it met the bar in devices and, over all the spectra, for a change of channel", "least_change_taken_as_resolved": "0.45 eV"}, "hole barrier": {"bar": "missed, with an error of 0.23 eV in a change of contact in spectra, against 0.20 for predicting no change, though it met the bar in devices and, over all the spectra, for a change of channel", "least_change_taken_as_resolved": "0.45 eV"}}, "failed": {"a barrier's change between two contacts, against spectra": "an error in a change of 0.23 eV, against a bar of 0.40 and 0.20 for predicting no change, though it beat that against devices"}}, "limits": "This is an ideal, clean and static contact to an undoped sheet, unlike a metal that is evaporated straight onto one. The free sheet's edges are moved rigidly, which leaves out the contact's screening of the gap and the mixing of their states. Barriers read from transistors can be far lower. Only pure Fe, Co and Ni have spin, and no charge density wave is looked for, though a contact's free top layer can relax into one. The sheet can shift one thin slab's work function by up to about 0.3 eV.", "caution": "Some of these results are doubtful; see the notes after them.", "definitions": "The electron barrier is the sheet's conduction edge less the Fermi level, and the hole barrier the Fermi level less its valence edge. The spacing is between the two facing planes of atoms. The work of separation parts the two without letting either relax.", "free_sheet": {"structure": "pentagonal", "lattice_A": [5.642, 5.847], "ionisation_energy_eV": 5.971, "electron_affinity_eV": 3.726}, "values": {"electron_barrier_eV": 0.721, "hole_barrier_eV": 1.524, "work_function_of_slab_underside_eV": 4.211, "vacuum_level_change_on_adding_sheet_eV": 0.485, "rigid_work_of_separation_J_per_m2": 0.675, "spacing_between_outer_planes_A": 2.241}, "cells": [{"contact_thickness": "9 planes", "contact_strains": [0.023, -0.0293], "area_A2": 164.92, "weight": 0.5, "values": {"electron_barrier_eV": 0.727, "hole_barrier_eV": 1.518, "work_function_of_slab_underside_eV": 4.209, "vacuum_level_change_on_adding_sheet_eV": 0.485, "rigid_work_of_separation_J_per_m2": 0.666, "spacing_between_outer_planes_A": 2.246}, "largest_force_eV_per_A": 0.032, "structure_from_learned_potential": {"cell_A": [[5.642, 5.847, 0.0], [-16.925, 11.693, 0.0], [0.0, 0.0, 27.626]], "symbols": ["Se", "Se", "Pd", "Pd", "Se", "Se", "Se", "Se", "Pd", "Pd", "Se", "Se", "Se", "Se", "Pd", "Pd", "Se", "Se", "Se", "Se", "Pd", "Pd", "Se", "Se", "Se", "Se", "Pd", "Pd", "Se", "Se", "In", "In", "In", "In", "In", "In", "In", "In", "In", "Au", "Au", "Au", "Au", "Au", "Au", "Au", "Au", "Au", "In", "In", "In", "In", "In", "In", "In", "In", "In", "In", "In", "In", "In", "In", "In", "In", "In", "In", "Au", "Au", "Au", "Au", "Au", "Au", "Au", "Au", "Au", "In", "In", "In", "In", "In", "In", "In", "In", "In", "In", "In", "In", "In", "In", "In", "In", "In", "In", "Au", "Au", "Au", "Au", "Au", "Au", "Au", "Au", "Au", "In", "In", "In", "In", "In", "In", "In", "In", "In"], "positions_A": [[-9.315, 18.768, 20.563], [-7.833, 21.574, 20.382], [-7.158, 19.389, 19.542], [-4.304, 22.375, 19.842], [-6.49, 23.117, 19.107], [-4.912, 20.18, 18.928], [-3.76, 12.83, 20.599], [-2.174, 15.823, 20.607], [-1.565, 13.605, 19.819], [1.238, 16.518, 19.579], [-1.04, 17.195, 18.976], [0.606, 14.252, 18.884], [-3.794, 18.731, 20.445], [-2.099, 21.656, 20.596], [-1.583, 19.452, 19.673], [1.306, 22.319, 19.643], [-0.933, 22.93, 18.911], [0.709, 20.032, 19.014], [1.885, 6.994, 20.518], [3.563, 10.032, 20.626], [4.099, 7.782, 19.818], [6.926, 10.638, 19.546], [4.653, 11.285, 18.887], [6.317, 8.334, 18.943], [1.916, 12.976, 20.459], [3.418, 15.758, 20.376], [4.104, 13.585, 19.528], [6.986, 16.547, 19.83], [4.788, 17.249, 19.085], [6.411, 14.318, 19.024], [1.235, 4.616, 16.653], [-0.055, -0.01, 16.454], [-1.983, 7.79, 16.683], [-3.194, 3.253, 16.63], [-5.006, 11.044, 16.609], [-6.332, 6.486, 16.453], [-8.194, 14.266, 16.779], [-9.41, 9.88, 16.706], [-12.658, 13.047, 16.608], [-3.78, 5.834, 15.622], [0.565, 7.143, 15.568], [-6.943, 9.103, 15.637], [-2.544, 10.346, 15.581], [-10.086, 12.369, 15.608], [-5.671, 13.653, 15.608], [3.696, 3.889, 15.577], [-14.44, 11.003, 15.636], [-0.658, 2.625, 15.632], [-1.254, 5.197, 14.659], [3.134, 6.496, 14.659], [-4.388, 8.445, 14.659], [0.0, 9.744, 14.659], [-7.522, 11.693, 14.659], [-8.776, 7.146, 14.659], [-10.656, 14.941, 14.659], [-11.91, 10.394, 14.659], [1.88, 1.949, 14.659], [3.761, 3.898, 12.755], [-14.417, 11.044, 12.755], [0.627, 7.146, 12.755], [-0.627, 2.598, 12.755], [-2.507, 10.394, 12.755], [-3.761, 5.847, 12.755], [-11.283, 7.795, 12.755], [-6.895, 9.095, 12.755], [-10.029, 12.343, 12.755], [-1.254, 5.197, 11.782], [3.134, 6.496, 11.782], [-4.388, 8.445, 11.782], [0.0, 9.744, 11.782], [-7.522, 11.693, 11.782], [-8.776, 7.146, 11.782], [-10.656, 14.941, 11.782], [-11.91, 10.394, 11.782], [1.88, 1.949, 11.782], [1.254, 4.547, 10.77], [0.0, 0.0, 10.77], [-1.88, 7.795, 10.77], [-3.134, 3.248, 10.77], [-5.015, 11.044, 10.77], [-6.268, 6.496, 10.77], [-8.149, 14.292, 10.77], [-9.403, 9.744, 10.77], [-12.537, 12.992, 10.77], [-10.656, 14.941, 8.898], [-11.91, 10.394, 8.898], [3.134, 6.496, 8.898], [1.88, 1.949, 8.898], [-5.642, 3.898, 8.898], [-1.254, 5.197, 8.898], [-8.776, 7.146, 8.898], [-4.388, 8.445, 8.898], [-7.522, 11.693, 8.898], [1.254, 4.547, 7.867], [0.0, 0.0, 7.867], [-1.88, 7.795, 7.867], [-3.134, 3.248, 7.867], [-5.015, 11.044, 7.867], [-6.268, 6.496, 7.867], [-8.149, 14.292, 7.867], [-9.403, 9.744, 7.867], [-12.537, 12.992, 7.867], [3.761, 3.898, 7.0], [-14.417, 11.044, 7.0], [0.627, 7.146, 7.0], [-0.627, 2.598, 7.0], [-2.507, 10.394, 7.0], [-3.761, 5.847, 7.0], [-11.283, 7.795, 7.0], [-6.895, 9.095, 7.0], [-10.029, 12.343, 7.0]]}, "structure_after_dft": {"cell_A": [[5.642, 5.847, 0.0], [-16.925, 11.693, 0.0], [0.0, 0.0, 27.626]], "symbols": ["Se", "Se", "Pd", "Pd", "Se", "Se", "Se", "Se", "Pd", "Pd", "Se", "Se", "Se", "Se", "Pd", "Pd", "Se", "Se", "Se", "Se", "Pd", "Pd", "Se", "Se", "Se", "Se", "Pd", "Pd", "Se", "Se", "In", "In", "In", "In", "In", "In", "In", "In", "In", "Au", "Au", "Au", "Au", "Au", "Au", "Au", "Au", "Au", "In", "In", "In", "In", "In", "In", "In", "In", "In", "In", "In", "In", "In", "In", "In", "In", "In", "In", "Au", "Au", "Au", "Au", "Au", "Au", "Au", "Au", "Au", "In", "In", "In", "In", "In", "In", "In", "In", "In", "In", "In", "In", "In", "In", "In", "In", "In", "In", "Au", "Au", "Au", "Au", "Au", "Au", "Au", "Au", "Au", "In", "In", "In", "In", "In", "In", "In", "In", "In"], "positions_A": [[-9.685, 18.439, 20.491], [-8.205, 21.24, 20.578], [-7.498, 19.111, 19.623], [-4.65, 22.083, 19.684], [-6.863, 22.756, 18.886], [-5.276, 19.861, 18.962], [-4.017, 12.541, 20.522], [-2.501, 15.478, 20.502], [-1.852, 13.291, 19.682], [0.976, 16.228, 19.548], [-1.29, 16.895, 18.872], [0.345, 13.971, 18.87], [-4.044, 18.392, 20.406], [-2.458, 21.339, 20.467], [-1.883, 19.158, 19.52], [1.007, 22.033, 19.514], [-1.255, 22.699, 18.864], [0.424, 19.746, 18.885], [1.675, 6.669, 20.477], [3.215, 9.672, 20.436], [3.806, 7.467, 19.579], [6.657, 10.342, 19.529], [4.404, 11.025, 18.831], [6.055, 8.071, 18.84], [1.599, 12.579, 20.39], [3.096, 15.422, 20.474], [3.789, 13.28, 19.523], [6.662, 16.21, 19.59], [4.409, 16.894, 18.921], [6.086, 13.941, 18.945], [1.218, 4.6, 16.677], [0.002, 0.022, 16.51], [-2.019, 7.784, 16.692], [-3.155, 3.283, 16.731], [-5.027, 11.028, 16.626], [-6.306, 6.526, 16.465], [-8.207, 14.233, 16.785], [-9.441, 9.854, 16.723], [-12.652, 13.016, 16.566], [-3.788, 5.826, 15.605], [0.564, 7.17, 15.622], [-6.965, 9.113, 15.594], [-2.553, 10.372, 15.583], [-10.081, 12.362, 15.619], [-5.678, 13.664, 15.627], [3.705, 3.899, 15.59], [-14.447, 10.994, 15.599], [-0.671, 2.625, 15.594], [-1.254, 5.197, 14.695], [3.134, 6.496, 14.695], [-4.388, 8.445, 14.695], [0.0, 9.744, 14.695], [-7.522, 11.693, 14.695], [-8.776, 7.146, 14.695], [-10.656, 14.941, 14.695], [-11.91, 10.394, 14.695], [1.88, 1.949, 14.695], [3.761, 3.898, 12.772], [-14.417, 11.044, 12.772], [0.627, 7.146, 12.772], [-0.627, 2.598, 12.772], [-2.507, 10.394, 12.772], [-3.761, 5.847, 12.772], [-11.283, 7.795, 12.772], [-6.895, 9.095, 12.772], [-10.029, 12.343, 12.772], [-1.254, 5.197, 11.822], [3.134, 6.496, 11.822], [-4.388, 8.445, 11.822], [0.0, 9.744, 11.822], [-7.522, 11.693, 11.822], [-8.776, 7.146, 11.822], [-10.656, 14.941, 11.822], [-11.91, 10.394, 11.822], [1.88, 1.949, 11.822], [1.254, 4.547, 10.803], [0.0, 0.0, 10.803], [-1.88, 7.795, 10.803], [-3.134, 3.248, 10.803], [-5.015, 11.044, 10.803], [-6.268, 6.496, 10.803], [-8.149, 14.292, 10.803], [-9.403, 9.744, 10.803], [-12.537, 12.992, 10.803], [-10.656, 14.941, 8.949], [-11.91, 10.394, 8.949], [3.134, 6.496, 8.949], [1.88, 1.949, 8.949], [-5.642, 3.898, 8.949], [-1.254, 5.197, 8.949], [-8.776, 7.146, 8.949], [-4.388, 8.445, 8.949], [-7.522, 11.693, 8.949], [1.254, 4.547, 7.967], [0.0, 0.0, 7.967], [-1.88, 7.795, 7.967], [-3.134, 3.248, 7.967], [-5.015, 11.044, 7.967], [-6.268, 6.496, 7.967], [-8.149, 14.292, 7.967], [-9.403, 9.744, 7.967], [-12.537, 12.992, 7.967], [3.761, 3.898, 6.975], [-14.417, 11.044, 6.975], [0.627, 7.146, 6.975], [-0.627, 2.598, 6.975], [-2.507, 10.394, 6.975], [-3.761, 5.847, 6.975], [-11.283, 7.795, 6.975], [-6.895, 9.095, 6.975], [-10.029, 12.343, 6.975]]}}, {"contact_thickness": "12 planes", "contact_strains": [0.023, -0.0293], "area_A2": 164.92, "weight": 0.5, "values": {"electron_barrier_eV": 0.716, "hole_barrier_eV": 1.529, "work_function_of_slab_underside_eV": 4.212, "vacuum_level_change_on_adding_sheet_eV": 0.486, "rigid_work_of_separation_J_per_m2": 0.684, "spacing_between_outer_planes_A": 2.237}, "largest_force_eV_per_A": 0.039, "structure_from_learned_potential": {"cell_A": [[5.642, 5.847, 0.0], [-16.925, 11.693, 0.0], [0.0, 0.0, 31.46]], "symbols": ["Se", "Se", "Pd", "Pd", "Se", "Se", "Se", "Se", "Pd", "Pd", "Se", "Se", "Se", "Se", "Pd", "Pd", "Se", "Se", "Se", "Se", "Pd", "Pd", "Se", "Se", "Se", "Se", "Pd", "Pd", "Se", "Se", "In", "In", "In", "In", "In", "In", "In", "In", "In", "Au", "Au", "Au", "Au", "Au", "Au", "Au", "Au", "Au", "In", "In", "In", "In", "In", "In", "In", "In", "In", "In", "In", "In", "In", "In", "In", "In", "In", "In", "Au", "Au", "Au", "Au", "Au", "Au", "Au", "Au", "Au", "In", "In", "In", "In", "In", "In", "In", "In", "In", "In", "In", "In", "In", "In", "In", "In", "In", "In", "Au", "Au", "Au", "Au", "Au", "Au", "Au", "Au", "Au", "In", "In", "In", "In", "In", "In", "In", "In", "In", "In", "In", "In", "In", "In", "In", "In", "In", "In", "Au", "Au", "Au", "Au", "Au", "Au", "Au", "Au", "Au", "In", "In", "In", "In", "In", "In", "In", "In", "In"], "positions_A": [[-7.502, 16.723, 24.343], [-5.824, 19.762, 24.456], [-5.289, 17.513, 23.643], [-2.464, 20.37, 23.364], [-4.739, 21.02, 22.717], [-3.075, 18.065, 22.759], [-1.901, 10.924, 24.296], [-0.2, 13.858, 24.431], [0.313, 11.645, 23.529], [3.203, 14.51, 23.489], [0.97, 15.114, 22.736], [2.604, 12.222, 22.86], [-1.774, 16.809, 24.377], [-0.297, 19.606, 24.193], [0.384, 17.423, 23.355], [3.237, 20.413, 23.667], [1.05, 21.156, 22.933], [2.637, 18.213, 22.761], [3.815, 5.167, 24.298], [5.32, 7.953, 24.213], [6.0, 5.78, 23.362], [8.883, 8.74, 23.662], [6.684, 9.447, 22.918], [8.306, 6.511, 22.854], [3.779, 10.871, 24.446], [5.362, 13.86, 24.46], [5.973, 11.646, 23.665], [8.777, 14.559, 23.429], [6.498, 15.235, 22.833], [8.143, 12.294, 22.73], [1.19, 4.539, 20.286], [-0.1, -0.004, 20.518], [-1.888, 7.93, 20.544], [-3.126, 3.254, 20.455], [-5.136, 11.099, 20.438], [-6.31, 6.467, 20.618], [-8.171, 14.358, 20.478], [-9.456, 9.734, 20.283], [-12.596, 13.0, 20.464], [-3.789, 5.86, 19.446], [0.58, 7.158, 19.473], [-6.917, 9.051, 19.474], [-2.564, 10.419, 19.441], [-10.064, 12.368, 19.464], [-5.708, 13.635, 19.407], [3.743, 3.887, 19.456], [-14.478, 11.043, 19.402], [-0.666, 2.553, 19.417], [-1.254, 5.197, 18.503], [3.134, 6.496, 18.503], [-4.388, 8.445, 18.503], [0.0, 9.744, 18.503], [-7.522, 11.693, 18.503], [-8.776, 7.146, 18.503], [-10.656, 14.941, 18.503], [-11.91, 10.394, 18.503], [1.88, 1.949, 18.503], [3.761, 3.898, 16.584], [-14.417, 11.044, 16.584], [0.627, 7.146, 16.584], [-0.627, 2.598, 16.584], [-2.507, 10.394, 16.584], [-3.761, 5.847, 16.584], [-11.283, 7.795, 16.584], [-6.895, 9.095, 16.584], [-10.029, 12.343, 16.584], [-1.254, 5.197, 15.634], [3.134, 6.496, 15.634], [-4.388, 8.445, 15.634], [0.0, 9.744, 15.634], [-7.522, 11.693, 15.634], [-8.776, 7.146, 15.634], [-10.656, 14.941, 15.634], [-11.91, 10.394, 15.634], [1.88, 1.949, 15.634], [1.254, 4.547, 14.618], [0.0, 0.0, 14.618], [-1.88, 7.795, 14.618], [-3.134, 3.248, 14.618], [-5.015, 11.044, 14.618], [-6.268, 6.496, 14.618], [-8.149, 14.292, 14.618], [-9.403, 9.744, 14.618], [-12.537, 12.992, 14.618], [-10.656, 14.941, 12.772], [-11.91, 10.394, 12.772], [3.134, 6.496, 12.772], [1.88, 1.949, 12.772], [-5.642, 3.898, 12.772], [-1.254, 5.197, 12.772], [-8.776, 7.146, 12.772], [-4.388, 8.445, 12.772], [-7.522, 11.693, 12.772], [1.254, 4.547, 11.766], [0.0, 0.0, 11.766], [-1.88, 7.795, 11.766], [-3.134, 3.248, 11.766], [-5.015, 11.044, 11.766], [-6.268, 6.496, 11.766], [-8.149, 14.292, 11.766], [-9.403, 9.744, 11.766], [-12.537, 12.992, 11.766], [3.761, 3.898, 10.777], [-14.417, 11.044, 10.777], [0.627, 7.146, 10.777], [-0.627, 2.598, 10.777], [-2.507, 10.394, 10.777], [-3.761, 5.847, 10.777], [-11.283, 7.795, 10.777], [-6.895, 9.095, 10.777], [-10.029, 12.343, 10.777], [-8.149, 14.292, 8.895], [-9.403, 9.744, 8.895], [0.0, 0.0, 8.895], [-12.537, 12.992, 8.895], [-3.134, 3.248, 8.895], [1.254, 4.547, 8.895], [-6.268, 6.496, 8.895], [-1.88, 7.795, 8.895], [-5.015, 11.044, 8.895], [3.761, 3.898, 7.866], [-14.417, 11.044, 7.866], [0.627, 7.146, 7.866], [-0.627, 2.598, 7.866], [-2.507, 10.394, 7.866], [-3.761, 5.847, 7.866], [-11.283, 7.795, 7.866], [-6.895, 9.095, 7.866], [-10.029, 12.343, 7.866], [-10.656, 14.941, 7.0], [-11.91, 10.394, 7.0], [3.134, 6.496, 7.0], [1.88, 1.949, 7.0], [-5.642, 3.898, 7.0], [-1.254, 5.197, 7.0], [-8.776, 7.146, 7.0], [-4.388, 8.445, 7.0], [-7.522, 11.693, 7.0]]}, "structure_after_dft": {"cell_A": [[5.642, 5.847, 0.0], [-16.925, 11.693, 0.0], [0.0, 0.0, 31.46]], "symbols": ["Se", "Se", "Pd", "Pd", "Se", "Se", "Se", "Se", "Pd", "Pd", "Se", "Se", "Se", "Se", "Pd", "Pd", "Se", "Se", "Se", "Se", "Pd", "Pd", "Se", "Se", "Se", "Se", "Pd", "Pd", "Se", "Se", "In", "In", "In", "In", "In", "In", "In", "In", "In", "Au", "Au", "Au", "Au", "Au", "Au", "Au", "Au", "Au", "In", "In", "In", "In", "In", "In", "In", "In", "In", "In", "In", "In", "In", "In", "In", "In", "In", "In", "Au", "Au", "Au", "Au", "Au", "Au", "Au", "Au", "Au", "In", "In", "In", "In", "In", "In", "In", "In", "In", "In", "In", "In", "In", "In", "In", "In", "In", "In", "Au", "Au", "Au", "Au", "Au", "Au", "Au", "Au", "Au", "In", "In", "In", "In", "In", "In", "In", "In", "In", "In", "In", "In", "In", "In", "In", "In", "In", "In", "Au", "Au", "Au", "Au", "Au", "Au", "Au", "Au", "Au", "In", "In", "In", "In", "In", "In", "In", "In", "In"], "positions_A": [[-7.695, 16.399, 24.284], [-6.152, 19.405, 24.27], [-5.568, 17.206, 23.389], [-2.721, 20.074, 23.343], [-4.98, 20.764, 22.662], [-3.315, 17.801, 22.658], [-2.151, 10.594, 24.214], [-0.559, 13.534, 24.312], [0.016, 11.36, 23.351], [2.906, 14.229, 23.339], [0.638, 14.896, 22.708], [2.323, 11.943, 22.718], [-2.156, 16.487, 24.337], [-0.685, 19.272, 24.434], [0.033, 17.15, 23.474], [2.89, 20.13, 23.529], [0.693, 20.806, 22.684], [2.247, 17.915, 22.794], [3.502, 4.786, 24.232], [4.997, 7.618, 24.3], [5.691, 5.478, 23.358], [8.572, 8.412, 23.442], [6.326, 9.097, 22.756], [7.99, 6.149, 22.789], [3.521, 10.589, 24.353], [5.041, 13.522, 24.324], [5.692, 11.334, 23.519], [8.52, 14.272, 23.378], [6.256, 14.947, 22.698], [7.887, 12.015, 22.701], [1.23, 4.583, 20.312], [-0.133, -0.01, 20.529], [-1.91, 7.908, 20.553], [-3.129, 3.232, 20.459], [-5.121, 11.071, 20.415], [-6.323, 6.438, 20.625], [-8.168, 14.346, 20.505], [-9.377, 9.78, 20.347], [-12.548, 13.027, 20.574], [-3.797, 5.864, 19.445], [0.56, 7.16, 19.422], [-6.915, 9.04, 19.419], [-2.56, 10.407, 19.438], [-10.071, 12.371, 19.414], [-5.693, 13.637, 19.413], [3.74, 3.874, 19.427], [-14.482, 11.06, 19.44], [-0.666, 2.574, 19.405], [-1.254, 5.197, 18.509], [3.134, 6.496, 18.509], [-4.388, 8.445, 18.509], [0.0, 9.744, 18.509], [-7.522, 11.693, 18.509], [-8.776, 7.146, 18.509], [-10.656, 14.941, 18.509], [-11.91, 10.394, 18.509], [1.88, 1.949, 18.509], [3.761, 3.898, 16.597], [-14.417, 11.044, 16.597], [0.627, 7.146, 16.597], [-0.627, 2.598, 16.597], [-2.507, 10.394, 16.597], [-3.761, 5.847, 16.597], [-11.283, 7.795, 16.597], [-6.895, 9.095, 16.597], [-10.029, 12.343, 16.597], [-1.254, 5.197, 15.647], [3.134, 6.496, 15.647], [-4.388, 8.445, 15.647], [0.0, 9.744, 15.647], [-7.522, 11.693, 15.647], [-8.776, 7.146, 15.647], [-10.656, 14.941, 15.647], [-11.91, 10.394, 15.647], [1.88, 1.949, 15.647], [1.254, 4.547, 14.664], [0.0, 0.0, 14.664], [-1.88, 7.795, 14.664], [-3.134, 3.248, 14.664], [-5.015, 11.044, 14.664], [-6.268, 6.496, 14.664], [-8.149, 14.292, 14.664], [-9.403, 9.744, 14.664], [-12.537, 12.992, 14.664], [-10.656, 14.941, 12.78], [-11.91, 10.394, 12.78], [3.134, 6.496, 12.78], [1.88, 1.949, 12.78], [-5.642, 3.898, 12.78], [-1.254, 5.197, 12.78], [-8.776, 7.146, 12.78], [-4.388, 8.445, 12.78], [-7.522, 11.693, 12.78], [1.254, 4.547, 11.819], [0.0, 0.0, 11.819], [-1.88, 7.795, 11.819], [-3.134, 3.248, 11.819], [-5.015, 11.044, 11.819], [-6.268, 6.496, 11.819], [-8.149, 14.292, 11.819], [-9.403, 9.744, 11.819], [-12.537, 12.992, 11.819], [3.761, 3.898, 10.8], [-14.417, 11.044, 10.8], [0.627, 7.146, 10.8], [-0.627, 2.598, 10.8], [-2.507, 10.394, 10.8], [-3.761, 5.847, 10.8], [-11.283, 7.795, 10.8], [-6.895, 9.095, 10.8], [-10.029, 12.343, 10.8], [-8.149, 14.292, 8.963], [-9.403, 9.744, 8.963], [0.0, 0.0, 8.963], [-12.537, 12.992, 8.963], [-3.134, 3.248, 8.963], [1.254, 4.547, 8.963], [-6.268, 6.496, 8.963], [-1.88, 7.795, 8.963], [-5.015, 11.044, 8.963], [3.761, 3.898, 7.965], [-14.417, 11.044, 7.965], [0.627, 7.146, 7.965], [-0.627, 2.598, 7.965], [-2.507, 10.394, 7.965], [-3.761, 5.847, 7.965], [-11.283, 7.795, 7.965], [-6.895, 9.095, 7.965], [-10.029, 12.343, 7.965], [-10.656, 14.941, 6.96], [-11.91, 10.394, 6.96], [3.134, 6.496, 6.96], [1.88, 1.949, 6.96], [-5.642, 3.898, 6.96], [-1.254, 5.197, 6.96], [-8.776, 7.146, 6.96], [-4.388, 8.445, 6.96], [-7.522, 11.693, 6.96]]}}], "notes_on_the_results": {"notes": ["a bond in the sheet has changed by over 10%, so the barriers only say where the free sheet's edges would lie"]}, "run_times": ["starting structure from the learned potential PET-MAD, 2 runs (111 to 138 atoms): 74 to 111 s each on 16 vCPUs (AMD EPYC).", "r²SCAN+rVV10 relaxation in our DFT code, 2 runs (111 to 138 atoms): 3,067 to 3,146 s each on 60 vCPUs (Intel Xeon).", "r²SCAN+rVV10 single point in our DFT code, 2 runs (111 to 138 atoms): 292 to 478 s each on 60 vCPUs (AMD EPYC).", "r²SCAN+rVV10 single points on the whole and its two parts in our DFT code, 2 runs (111 to 138 atoms): 304 to 330 s each on 60 vCPUs (AMD EPYC)."]}